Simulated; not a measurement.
{"formula": "LaRh2PdGa4", "space_group": "R-3m", "property": "plasma frequency and Fermi velocity", "method": {"name": "r²SCAN", "program": "The DFT code and BoltzTraP2 26.3.1", "known_error": "In our tests on 28 metals, its plasma frequencies missed the measured ones by 13% in the median and were mostly too high, most of all in the magnets Fe and FeSn, at 1.7 and 2.6 times the measured."}, "notes": ["BoltzTraP2 interpolated the bands from 169 irreducible k-points. The sums over the Fermi surface are at 300 K, without spin–orbit coupling. The plasma frequency is Drude's, unscreened. All electrons are taken to have one mean free path λ, which isn't calculated. Correlations that make electrons heavier are left out."], "structure": {"cell": {"a": 4.248, "c": 27.008}, "sites": [["La", "3a", 0, 0, 0], ["Rh", "6c", 0, 0, 0.2276], ["Pd", "3b", 0, 0, 0.5], ["Ga", "6c", 0, 0, 0.1298], ["Ga", "6c", 0, 0, 0.4042]], "relaxed_in": "r²SCAN", "starting_structure": "a calculated one from the Alexandria database"}, "values": {"plasma_frequency_eV": 4.57, "rms_fermi_velocity_1e5_m_per_s": 5.68, "resistivity_times_mean_free_path_1e-16_ohm_m2": 14.8, "lowest_plasma_frequency_eV": 2.74, "highest_plasma_frequency_eV": 5.25, "resistivity_times_mean_free_path_along_best_axis_1e-16_ohm_m2": 11.9, "resistivity_times_mean_free_path_along_worst_axis_1e-16_ohm_m2": 28.8}, "ground_state": {"method": "r²SCAN", "program": "dft", "energy_above_hull_meV_per_atom": 80, "magnetic_order": "none"}, "notes_on_the_results": {"notes": ["The plasma frequency is 5.25 eV in the ab plane and 2.74 along c, with a root mean square of 4.57. On their own k-mesh, these sums have 0.44 states per eV and atom at the Fermi level.", "The resistivity times λ is 11.9 × 10⁻¹⁶ Ω m² in the ab plane and 28.8 along c, with a harmonic mean of 14.8."]}, "run_times": {"this_property": ["r²SCAN single point with band energies (8 atoms, 392 k-points, bands at 66 k-points): 16 s on 4 vCPUs (Intel Xeon).", "r²SCAN single point with band energies, 2 runs (8 atoms, 392 k-points): 10 s (bands at 169 k-points) and 11 s (bands at 320 k-points) on 16 vCPUs.", "BoltzTraP2, band interpolation and Boltzmann transport, 2 runs (8 atoms, 5 bands): 7 s (66 irreducible k-points) and 9 s (169 irreducible k-points) on 4 vCPUs (AMD EPYC).", "Together these used 7.7 vCPU-minutes."]}}